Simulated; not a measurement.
{"formula": "CsAg2SbSe4", "space_group": "I222", "property": "band gap", "method": {"name": "HSE06, without phonons or spin–orbit coupling, but for the values that name the coupling", "program": "dft", "known_error": "In our tests on 80 compounds of Cu or Ag, HSE06 missed the measured gap by 0.35 eV on average, and was usually too narrow."}, "notes": ["The change that spin–orbit coupling makes to the gap is from HSE06 made self-consistent with it.", "Coordinates of k are in the reciprocal axes of the conventional cell."], "values": {"band_gap_eV": 1.32, "gap_type": "direct", "valence_top_at": "zone-boundary point k = (0, 0, 1)", "conduction_bottom_at": "zone-boundary point k = (0, 0, 1)", "least_direct_gap_eV": 1.32, "band_gap_with_spin_orbit_eV": 1.33, "least_direct_gap_with_spin_orbit_eV": 1.33}, "structure": {"cell": {"a": 6.934, "b": 8.029, "c": 8.966}, "sites": [["Cs", "2a", 0, 0, 0], ["Ag", "4j", 0, 0.5, 0.1684], ["Sb", "2c", 0, 0, 0.5], ["Se", "8k", 0.2043, 0.1836, 0.3394]], "relaxed_in": "r²SCAN+rVV10", "starting_structure": "a calculated one from the Alexandria database"}, "ground_state": {"method": "r²SCAN+rVV10", "program": "dft", "energy_above_hull_meV_per_atom": 44, "band_gap_eV": 0.71, "band_gap_with_spin_orbit_eV": 0.71, "magnetic_order": "none"}, "run_times": {"this_property": ["HSE06 single point with band energies (8 atoms, 4×4×4 k-mesh, bands at 1 k-point): 29 s on 16 vCPUs (Intel Xeon).", "HSE06 single point (8 atoms, 16 k-points): 6 s on 16 vCPUs (Intel Xeon).", "HSE06+SOC single point (8 atoms, 16 k-points): 67 s on 16 vCPUs (Intel Xeon).", "Together these used 27 vCPU-minutes."]}}